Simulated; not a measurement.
{"formula": "AgInO2", "space_group": "P6_3/mmc", "property": "band gap", "method": {"name": "HSE06, without phonons or spin–orbit coupling, but for the values that name the coupling", "program": "dft", "known_error": "In our tests on 80 compounds of Cu or Ag, HSE06 missed the measured gap by 0.35 eV on average, and was usually too narrow."}, "notes": ["HSE06's band edges were sought on its k-mesh, at points where the ground state's bands lie at or near their edges, and where its own levels pointed to a narrower gap. So a place that symmetry doesn't fix is usually taken from those bands, and is only rough.", "Coordinates of k are in the reciprocal axes of the conventional cell."], "values": {"band_gap_eV": 1.65, "gap_type": "indirect", "valence_top_at": "near k = (0.41, 0.18, 0.03)", "conduction_bottom_at": "Γ", "least_direct_gap_eV": 2.52, "least_direct_gap_at": "Γ", "band_gap_with_spin_orbit_eV": 1.64}, "measured": ["Measured on AgInO2 (α, delafossite, R-3m): band gap 1.92 eV.", "Measured on AgInO2 (R-3m): band gap 2.0 eV.", "Measured on AgInO2 (R-3m): optical gap 2.1 eV (from a Tauc plot, at an unstated temperature, by diffuse reflectance, on a powder).", "Measured on AgInO2 (3-layer polytype, R-3m): smallest direct gap 3.0 eV (powder, diffuse reflectance)."], "structure": {"cell": {"a": 3.284, "c": 12.634}, "sites": [["Ag", "2c", "1/3", "2/3", 0.25], ["In", "2a", 0, 0, 0], ["O", "4f", "1/3", "2/3", 0.085]], "relaxed_in": "r²SCAN", "starting_structure": "a calculated one from the Open Quantum Materials Database"}, "ground_state": {"method": "r²SCAN", "program": "dft", "energy_above_hull_meV_per_atom": 0, "band_gap_eV": 0.75, "magnetic_order": "none"}, "notes_on_the_results": {"notes": ["The gap with spin–orbit coupling is HSE06's, less the 0.01 eV that the coupling takes from the gap in r²SCAN on this structure."]}, "run_times": {"this_property": ["HSE06 single point with band energies (8 atoms, 192 k-points, bands at 3 k-points): 50 s on 16 vCPUs (AMD EPYC).", "r²SCAN+SOC single point with band energies (8 atoms, 192 k-points, with a search for the band edges): 44 s on 16 vCPUs (AMD EPYC).", "Together these used 25 vCPU-minutes.", "Of these, the runs added for a study of the band edges with spin–orbit coupling used 12 vCPU-minutes."]}}